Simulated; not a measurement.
{"formula": "Sr2RhIrGa4", "space_group": "Amm2", "property": "Bader charges", "method": {"name": "r²SCAN, with Bader's analysis of the density", "program": "our DFT code", "known_error": "In our tests on over 100 crystals, our DFT code's and VASP's mean charges of an element differed by 0.01 e in the median, and by about 0.3 e at most, in perchlorates, where our DFT code's match a calculation with all the electrons."}, "notes": ["Sites are numbered by element in the order of the structure's list, and are given only where an element's atoms differ by 0.05 e or more.", "A Bader charge is not an oxidation state: in a salt it's usually smaller, and in an alloy it also counts how the atoms share the space.", "Our own script averages the atoms' charges, and gives any maximum of the density on a bond between two like atoms of a non-metal or metalloid to those atoms.", "Electrons between the atoms, as in an electride, count as an atom's unless the density has a maximum there.", "The values leave out spin–orbit coupling."], "values": {"mean_charges_e": {"Sr": 1.37, "Rh": -1.22, "Ir": -1.56, "Ga": 0.01}, "charges_of_unlike_sites_e": {"Ga1": -0.02, "Ga2": 0.04}, "mean_basin_volumes_Å3": {"Sr": 19.7, "Rh": 23.4, "Ir": 26.3, "Ga": 20.5}}, "structure": {"cell": {"a": 7.284, "b": 4.17, "c": 11.255}, "sites": [["Sr", "2a", 0, 0, 0], ["Sr", "2b", 0.5, 0, 0.1082], ["Rh", "2a", 0, 0, 0.2694], ["Ir", "2b", 0.5, 0, 0.8368], ["Ga", "4c", 0.1915, 0, 0.7281], ["Ga", "4c", 0.3072, 0, 0.3786]], "relaxed_in": "r²SCAN", "starting_structure": "a calculated one from the Open Quantum Materials Database"}, "ground_state": {"method": "r²SCAN", "program": "our DFT code", "energy_above_hull_meV_per_atom": 44, "magnetic_order": "none"}, "run_times": {"this_property": ["Our DFT code, r²SCAN single point with Bader charges (8 atoms, 540 k-points): 39 s on 4 vCPUs (AMD EPYC)."]}}